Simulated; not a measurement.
{"formula": "HgHfS2", "space_group": "R3m", "property": "Bader charges", "method": {"name": "r²SCAN+rVV10, with Bader's analysis of the density", "program": "our DFT code", "known_error": "In our tests on over 100 crystals, our DFT code's and VASP's mean charges of an element differed by 0.01 e in the median, and by about 0.3 e at most, in perchlorates, where our DFT code's match a calculation with all the electrons."}, "notes": ["A Bader charge is not an oxidation state: in a salt it's usually smaller, and in an alloy it also counts how the atoms share the space.", "Our own script averages the atoms' charges, and gives any maximum of the density on a bond between two like atoms of a non-metal or metalloid to those atoms.", "The values leave out spin–orbit coupling."], "caution": "The crystal's structure or ground state is in some doubt; see the notes after the results.", "values": {"mean_charges_e": {"Hg": 0.04, "Hf": 2.22, "S": -1.13}, "mean_basin_volumes_Å3": {"Hg": 34.2, "Hf": 11.9, "S": 26.3}}, "structure": {"cell": {"a": 3.598, "c": 26.434}, "sites": [["Hg", "3a", 0, 0, 0], ["Hf", "3a", 0, 0, 0.1688], ["S", "3a", 0, 0, 0.5572], ["S", "3a", 0, 0, 0.7803]], "relaxed_in": "r²SCAN+rVV10", "starting_structure": "a calculated one from the Alexandria database"}, "ground_state": {"method": "r²SCAN+rVV10", "program": "our DFT code", "energy_above_hull_meV_per_atom": 47, "magnetic_order": "none"}, "notes_on_the_results": {"notes": ["The remaining notes are on the crystal's structure and ground state.", "The crystal's relaxation began in space group Cm with 4 atoms in the primitive cell, and ended within 0.03 Å of the higher symmetry of space group R3m.", "The crystal's strongest bonds, judged by their lengths, formed layers before its relaxation, and now form a three-dimensional network.", "In r²SCAN+rVV10, a gap as narrow as this crystal's is often half the real one, or less."]}, "run_times": {"this_property": ["Our DFT code, r²SCAN+rVV10 single point with Bader charges (4 atoms, 384 k-points): 26 s on 4 vCPUs (Intel Xeon)."]}}